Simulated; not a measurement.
{"formula": "BiMg2VO6", "space_group": "Pnma", "property": "the electronic and static permittivities, Born charges and optical vibrations at Γ", "method": {"name": "the dielectric response, starting from the crystal as relaxed in revPBE+D3", "program": "our DFT code", "run_in": "revPBE+D3", "as_run": ["Our DFT code calculated the response to a field and the vibrations at Γ by perturbation theory in revPBE+D3, for the relaxed crystal."], "by_quantity": ["birefringence: revPBE+D3, of the electrons alone, at long wavelengths; in size", "refractive index: revPBE+D3, of the electrons alone, at long wavelengths"], "in_general": "Perturbation theory gives the electronic permittivity and, except in most magnets, the Born charges. Where it can't take the ground state's functional, another stands in. Harmonic vibrations give the ions' part. Against measurements, r²SCAN's electronic permittivity was typically 5% off (HSE06's 2%), at worst 31% high or 66% low, and the top frequency 3%. Across 120 crystals, r²SCAN's static permittivity was typically 4% off below 20, and 21% above. Our DFT code gives the electrons' response and force constants. A repeat uses VASP. Our own scripts take slopes where runs give only forces or Berry phases, impose symmetry and sum rules, find the modes, and apply Gonze and Lee's formulas."}, "notes": ["Our DFT code calculated the response to a field and the vibrations at Γ by perturbation theory in revPBE+D3, for the relaxed crystal."], "caution": "Some of these results are doubtful; see the notes after them.", "values": {"electronic_permittivity": 4.04, "static_permittivity": 13.2, "refractive_index": 2.009, "birefringence": 0.156, "lowest_optical_vibration_at_Γ_in_cm⁻¹": 14, "highest_vibration_at_Γ_without_the_longitudinal_shift_in_cm⁻¹": 948, "highest_vibration_at_Γ_with_the_longitudinal_shift_in_cm⁻¹": 948}, "structure": {"cell": {"a": 12.172, "b": 5.477, "c": 7.94}, "sites": [["Bi", "4c", 0.0948, 0.25, 0.0135], ["Mg", "4c", 0.4061, 0.25, 0.1871], ["Mg", "4c", 0.4171, 0.25, 0.8008], ["V", "4c", 0.1975, 0.25, 0.4779], ["O", "4c", 0.2552, 0.25, 0.2832], ["O", "4c", 0.2945, 0.25, 0.6312], ["O", "8d", 0.0082, 0.5031, 0.8292], ["O", "8d", 0.1158, 0.5087, 0.4928]], "relaxed_in": "revPBE+D3", "starting_structure": "a calculated one from the Materials Project"}, "notes_on_the_results": {"notes": ["Electronic permittivity ε∞, with the ions held: 3.84 along a, 4.45 along b and 3.82 along c, with a mean of 4.04. Well below the gap and above the vibrations, the mean gives a refractive index of 2.009, and the birefringence is 0.156.", "Born charges in e, as means over directions, with their range over an element's sites: Bi +3.48, Mg +2.37 to +2.38, V +3.37, O −2.07 to −1.73.", "Static permittivity, with the ions free and the cell held: 8.90 along a, 20.2 along b and 10.5 along c, with a mean of 13.2. Of the 9.17 that the ions add to the mean, 2.40 comes from the vibration at 55 cm⁻¹ (kinetic energy 71% O, 17% Bi and 10% V), 1.30 from that at 288 cm⁻¹ (81% O and 19% Mg) and 0.85 from that at 90 cm⁻¹ (58% O, 21% V and 20% Bi). The polar vibrations' mean frequency, weighted by what each adds and taken over inverse squares, is 91 cm⁻¹.", "Optical vibrations at Γ, without the longitudinal shift, run from 14 to 948 cm⁻¹, and number 117. The lowest one's kinetic energy is 82% O and 10% Mg, and the highest one's 78% O and 21% V. With the field that a long polar wave brings, the polar vibrations reach 943 cm⁻¹ at most, so the highest frequency is still the 948 of one that isn't polar.", "The lowest frequency is too near zero to tell whether the crystal would distort, since for such a vibration a real one under 20 cm⁻¹ can't be told from an imaginary one."], "on_the_method": {"caveats": ["The lowest frequency is too near zero to tell whether the crystal would distort, since for such a vibration a real one under 20 cm⁻¹ can't be told from an imaginary one."]}}, "run_times": {"this_calculation": ["Our DFT code, revPBE+D3 DFPT Γ-point phonons, permittivity and Born charges with their ground state (40 atoms, 24 k-points, further k-points of its own for the field's response): 3.0 min on 16 vCPUs (AMD EPYC)."]}}